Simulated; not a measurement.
{"formula": "Ba2PdTaO6", "space_group": "Fm-3m", "property": "plasma frequency and Fermi velocity", "method": {"name": "r²SCAN", "program": "The DFT code and BoltzTraP2 26.3.1", "known_error": "In our tests on 28 metals, its plasma frequencies missed the measured ones by 13% in the median and were mostly too high, most of all in the magnets Fe and FeSn, at 1.7 and 2.6 times the measured."}, "notes": ["BoltzTraP2 interpolated the bands from 189 irreducible k-points. The sums over the Fermi surface are at 300 K, without spin–orbit coupling. The plasma frequency is Drude's, unscreened. All electrons are taken to have one mean free path λ, which isn't calculated. Correlations that make electrons heavier are left out.", "These are the figures of the magnetic order that is given, and can change much with that order.", "The remaining notes are on the crystal's structure and ground state.", "Without a U, r²SCAN can turn an insulating oxide or halide with moments into a metal.", "r²SCAN can give a metal moments that are too large, or that the real one lacks, and can choose the wrong order."], "caution": "The crystal's structure or ground state is in some doubt; see the notes after the results.", "structure": {"cell": {"a": 8.193}, "sites": [["Ba", "8c", 0.25, 0.25, 0.25], ["Pd", "4a", 0, 0, 0], ["Ta", "4b", 0.5, 0.5, 0.5], ["O", "24e", 0.258, 0, 0]], "relaxed_in": "r²SCAN", "starting_structure": "a calculated one from the Alexandria database"}, "values": {"plasma_frequency_eV": 2.66, "rms_fermi_velocity_1e5_m_per_s": 5.49, "resistivity_times_mean_free_path_1e-16_ohm_m2": 38.4}, "ground_state": {"method": "r²SCAN", "program": "dft", "energy_above_hull_meV_per_atom": 46, "magnetic_order": "antiferromagnetic", "kind_of_order_is_decided_in_this_method": false}, "notes_on_the_results": {"notes": ["On their own k-mesh, these sums have 0.12 states per eV and atom at the Fermi level.", "The remaining notes are on the crystal's structure and ground state.", "The magnetic order is undecided, since the lowest states are too close to rank with confidence.", "The Pd ions lie on a symmetry axis and, by a rough count from the net moment, may have their d level partly filled, and no run started from a Jahn–Teller distortion that alternates from ion to ion. So r²SCAN could have missed a gap that needs such a distortion, or an order of the orbitals or charges."]}, "run_times": {"this_property": ["r²SCAN single point with band energies, 5 runs (20 atoms, 432 k-points, spin-polarised): from 26 s (bands at 90 k-points) to 60 s (bands at 320 k-points) on 16 vCPUs (AMD EPYC), summing to 3.5 min.", "BoltzTraP2, band interpolation and Boltzmann transport, 3 runs (20 atoms, 8 bands): from 4 s (39 irreducible k-points) to 5 s (189 irreducible k-points) on 4 vCPUs (AMD EPYC), summing to 13 s.", "Together these used 58 vCPU-minutes."]}}